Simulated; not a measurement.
{"formula": "Na2GaCrF8", "space_group": "Cmmm", "property": "Bader charges", "method": {"name": "r²SCAN+U (U = 1 eV on Cr), with Bader's analysis of the density", "program": "our DFT code", "known_error": "In our tests on over 100 crystals, our DFT code's and VASP's mean charges of an element differed by 0.01 e in the median, and by about 0.3 e at most, in perchlorates, where our DFT code's match a calculation with all the electrons."}, "notes": ["A Bader charge is not an oxidation state: in a salt it's usually smaller, and in an alloy it also counts how the atoms share the space.", "Our own script averages the atoms' charges, and gives any maximum of the density on a bond between two like atoms of a non-metal or metalloid to those atoms.", "The remaining notes are on the crystal's structure and ground state.", "In our tests on five chlorides and bromides, the gap in r²SCAN with a U was up to 1.5 eV too narrow. We have tested no fluoride, whose gap may be several eV too narrow.", "r²SCAN+U can choose the wrong magnetic order, or give one to a crystal that really has none."], "caution": "The crystal's structure or ground state is in some doubt; see the notes after the results.", "values": {"mean_charges_e": {"Na": 0.91, "Ga": 2.19, "Cr": 2.07, "F": -0.76}, "mean_basin_volumes_Å3": {"Na": 7.7, "Ga": 6.8, "Cr": 7.8, "F": 14.9}}, "structure": {"cell": {"a": 6.852, "b": 7.132, "c": 6.123}, "sites": [["Na", "4k", 0, 0, 0.2495], ["Ga", "2b", 0.5, 0, 0], ["Cr", "2c", 0.5, 0, 0.5], ["F", "4g", 0.2348, 0, 0], ["F", "4h", 0.2279, 0, 0.5], ["F", "8n", 0, 0.3267, 0.2503]], "relaxed_in": "r²SCAN+U (U = 1 eV on Cr)", "starting_structure": "a calculated one from the Alexandria database"}, "ground_state": {"method": "r²SCAN+U", "program": "our DFT code", "energy_above_hull_meV_per_atom": 34, "magnetic_order": "ferromagnetic", "kind_of_order_is_decided_in_this_method": false}, "notes_on_the_results": {"notes": ["The remaining notes are on the crystal's structure and ground state.", "The magnetic order is undecided, since the lowest states are too close to rank with confidence.", "The gap depends on the order: in r²SCAN+U and on the same k-points, another state, with opposed spins and no net moment, has a gap that is 0.11 eV wider."]}, "run_times": {"this_property": ["Our DFT code, r²SCAN+U single point with Bader charges (12 atoms, 256 k-points, spin-polarised): 39 s on 4 vCPUs (Intel Xeon)."]}}